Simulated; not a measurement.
{"title": "CH₄ leaving (*Si)CH₃, with a neighbour's H, on 4H-SiC(000-1), with one H on each top C atom (after 2 H₂)", "sort": "elimination of a saturated product", "process": "chemical etching, by neutral molecules or atoms in a vacuum, with no ions, light or solvent", "equation": "(*Si)CH₃ + *Si–H → *Si–*Si + CH₄(g)", "notation": "A star marks an atom that is bound to the rest of the solid, a dot a dangling bond, and (g) one molecule or atom in the gas.", "surface": "4H-SiC(000-1), with one H on each top C atom. The surface had already been through (*Si)₃CH + H₂(g) → (*Si)₂CH₂ + *SiH. Then came (*Si)₂CH₂ + H₂(g) → (*Si)CH₃ + *SiH. Each earlier step gave the lowest such product that a search found, whatever its barrier. H124 also leans on Si83, at 1.8 Å, which the site's formula leaves out.", "series": [{"series": "A surface atom takes a neighbour's end group (the atom's end groups: H₃; the atom's bonds to the solid: 1; the earlier steps: 2 × H₂; the group that moves: H)", "what_changes": "the surface and its site", "here": "4H-SiC(000-1), with one H on each top C atom; site 1; (*Si)CH₃"}], "method": {"slab": "The slab was cut from the bulk crystal, with 4 bilayers and an H-capped back. The lowest bilayer and its H are held. For this record DFT relaxed all but the 36 held atoms of the slab's 124 (Si₄₈C₄₈H₂₈), in a periodic cell of 10.65 by 10.65 Å at 120° (0.98 nm²) that is 27.5 Å high. The cell's sides and the held atoms' places were set beforehand, with our DFT code, another plane-wave PAW code.", "dft": "Plane-wave PAW DFT in VASP 6.6.1, with a cutoff of 500 eV, the Γ point alone, Gaussian smearing of 0.01 eV and a dipole correction. Each gas is one molecule in a box, at the same cutoff. The PAW datasets are VASP's C_GW_new, H_GW and Si, whose projectors are applied in real space on slabs. Structures were converged on r²SCAN+rVV10's own forces, to 0.03 eV/Å unless a doubt says otherwise, by our optimiser, in which a learned potential only chooses the next point. Each energy is then a single point from a fresh start, with its total moment held at a whole number. Where a closed shell on a slab had orbitals that polarise easily, or a narrow gap, a start with opposed moments was tried too, and a triplet if that won, if the gap was narrow or, in r²SCAN+rVV10, if one atom had filled and empty levels close together. A molecule with a small gap was tried at other total moments. Other methods began from r²SCAN+rVV10's moments, and on a slab kept an open shell's total. The lowest state is given, and that search can miss a lower one. The values in HSE06-D3(BJ), rev-vdW-DF2 and RPBE are such single points on r²SCAN+rVV10's structures, and not those methods' own minima or saddles. RPBE has no dispersion term, so can put a state that dispersion binds, as it does a large adsorbed molecule, far too high. Short launches in RPBE start each run, seed its spins, and print the charges of r²SCAN+rVV10's orbitals, which they then hold still. Their energies and forces, of which VASP can warn, aren't used. HSE06's exact exchange is on VASP's coarser grid (PRECFOCK = Fast), which by an estimate puts about 1% of such cases off by 0.02 to 0.05 eV, or over 10% of a small value.", "search": "Paths were searched with the potential PET-MAD (PET-MAD-S 1.6, learned from r²SCAN without spin), with D3(BJ) added. From 7 choices of reacting atoms it relaxed 96 poses with the bonds half made, tried to climb from 7 of them to saddles, and drove the bonds from 10 other starts, and found 12 paths, repeats included. 3 of the lowest paths were then tried in DFT. The record gives the lowest, preferring those without side reactions. Each saddle has a negative curvature in DFT, and was followed down on both sides. A lower path, or another reaction altogether, may exist. Beside those counts, a second search from 27 new starts, with another learned potential, offered DFT two further paths. The lowest product was also sought by a second search, from new starts.", "clusters": "A value “on a cluster” is the slab's in HSE06-D3(BJ), plus the named method's less HSE06-D3(BJ)'s on C8H26Si5, which is cut from each structure around the reacting atoms, with H on its 17 cut bonds. A gas is its own cluster. Those runs are PySCF's, all-electron and scalar-relativistic (X2C), with density fitting and no counterpoise correction. The functionals are in x2c-TZVPPall with added diffuse functions, and the VV10 and rVV10 terms are evaluated on densities that were converged without them. Whatever the cluster leaves out, such as most of a molecule's binding by dispersion, stays the hybrid's. As a test of the cut, the change from r²SCAN+rVV10 to HSE06-D3(BJ) in the barrier differs by 0.05 eV between cluster and slab, or 4% of that value. In six steps of deposition, ωB97M-V's values on a cluster lay a mean 0.07 eV (6%) from its values on the whole slab in our DFT code, mostly binding more, and 0.19 eV (25%) for one adsorption.", "zero_point_terms": "They are harmonic, from the vibrations of 18 atoms at and around the reacting bonds, with all the others held. DFT's are from central differences of 0.03 Å, which soften the turning of an X–H, so that a free H₂'s or HF's reads up to about 200i cm⁻¹. "}, "known_errors": ["Against seven measured activation energies of eliminations from silanes, halodisilanes and germanes in the gas, r²SCAN+rVV10 with zero-point terms was off by 0.18 eV on average (8%), and missed our mark on the changes between like reactions (0.28 eV off, or about 100% of their mean size). On those molecules ωB97M-V (7%) and CCSD(T) (5%) met our marks. Taking SiF₂, SiCl₂, GeCl₂ or GeBr₂ out of a whole dimer on a perfect (100) terrace needed about twice the energy that their measured desorption temperatures imply (2.1 eV or 93% more, for an assumed prefactor of 10¹⁴ per second), which missed our mark, so a real face probably loses them by another route. These checks, and any counts of repeated searches, are from calculations in our DFT code, another code. The quickest 26 of 28 steps that were searched afresh in both codes had the same sort of outcome, though in one a search found only a part of the path. Their r²SCAN+rVV10 barriers and other energies differed by a mean 0.018 eV (under 2%), and by at most 0.05 eV but for two reaction energies (0.13 and 0.28 eV), whose searches probably found different products. The other 2 weren't compared.", "In a random 44 steps with a whole barrier, a harder search from another seed moved that by a mean 0.04 eV (3%), and lowered no highest saddle by over 0.05 eV, but in two it found only a barrier 0.3 or 0.5 eV (5 or 48%) higher. Of eight with a partial or stray path, it lowered one by 1.05 eV (75% of those barriers' mean). Of 11 with no barrier, it gave a saddle in one. ", "Energies are electronic ones, extrapolated to no smearing, with no zero-point, thermal or entropy terms and no spin–orbit coupling. They hold for this slab and coverage, and the slab's size wasn't varied for this case.", "A surface that earlier steps prepared may not be in its lowest form. ", "An earlier step can leave the site far uphill, by up to 4 eV on diamond and SiC and about 1 eV on H-ended (110) faces of Si and Ge. The next step can relieve that strain, which may then be half or more of its reaction energy.", "The earlier steps leave the group in a pit, where its neighbours' new atoms can press on it, and its leaving relieves that strain. "], "doubts": ["Some of these results are doubtful; see the notes after them."], "reacting_bonds": {"mechanism_searched": "The reacting C atom takes H from a nearby atom, and leaves. The two atoms that lose a bond are free to join.", "site_and_mechanism": "from a nearby atom", "bonds_to_form": ["C85–H122"], "bonds_to_break": ["Si73–H122", "C85–Si83"], "pairs_that_the_search_drew_together": ["Si73–Si83"]}, "outcome": "One saddle was found on the path.", "values": [{"quantity": "barrier", "definition": "The energy of the saddle less that of the surface before the step.", "eV": {"r²SCAN+rVV10": 1.43, "HSE06-D3(BJ)": 1.51, "rev-vdW-DF2": 1.22, "RPBE": 1.09, "ωB97M-V on a cluster": 1.74}, "agreement": "The slab's 3 methods with dispersion span 0.29 eV, or 20% of r²SCAN+rVV10's value.", "zero_point_term_to_add_eV": {"r²SCAN+rVV10": -0.17}}, {"quantity": "reverse barrier", "definition": "The energy of the saddle less that of the path's end.", "eV": {"r²SCAN+rVV10": 2.32, "HSE06-D3(BJ)": 2.35, "rev-vdW-DF2": 2.31, "RPBE": 2.67, "ωB97M-V on a cluster": 2.52}, "agreement": "The slab's 3 methods with dispersion span 0.04 eV, or 2% of r²SCAN+rVV10's value.", "zero_point_term_to_add_eV": {"r²SCAN+rVV10": -0.11}}, {"quantity": "reaction energy", "definition": "The energy of the products apart less that of the surface before the step. It's negative where the step releases energy. The surface after is the lowest of 2 relaxed forms.", "eV": {"r²SCAN+rVV10": -0.73, "HSE06-D3(BJ)": -0.65, "rev-vdW-DF2": -0.93, "RPBE": -1.65, "ωB97M-V on a cluster": -0.6}, "agreement": "The slab's 3 methods with dispersion agree on the sign, and span 0.28 eV, or 38% of r²SCAN+rVV10's value. RPBE, without dispersion, has the same sign as r²SCAN+rVV10.", "zero_point_term_to_add_eV": {"r²SCAN+rVV10": -0.08}}, {"quantity": "reaction energy before anything leaves", "definition": "The energy of the path's end less that of the surface before the step.", "eV": {"r²SCAN+rVV10": -0.88, "HSE06-D3(BJ)": -0.84, "rev-vdW-DF2": -1.08, "RPBE": -1.57, "ωB97M-V on a cluster": -0.78}, "agreement": "The slab's 3 methods with dispersion agree on the sign, and span 0.24 eV, or 27% of r²SCAN+rVV10's value. RPBE, without dispersion, has the same sign as r²SCAN+rVV10.", "zero_point_term_to_add_eV": {"r²SCAN+rVV10": -0.06}}, {"quantity": "desorption energy of what leaves", "definition": "The energy of the products apart less that of the path's end. It includes the surface's relaxation afterwards, and no barrier to it was searched for.", "eV": {"r²SCAN+rVV10": 0.16, "HSE06-D3(BJ)": 0.19, "rev-vdW-DF2": 0.15, "RPBE": -0.08, "ωB97M-V on a cluster": 0.18}, "agreement": "The slab's 3 methods with dispersion agree on the sign, and span 0.04 eV, or 25% of r²SCAN+rVV10's value. RPBE, without dispersion, has the opposite sign to r²SCAN+rVV10.", "zero_point_term_to_add_eV": {"r²SCAN+rVV10": -0.02}}], "rate_constants": {"about": "log₁₀ of rates in s⁻¹ over one saddle at one site, by harmonic transition-state theory. Each takes its method's energies, and r²SCAN+rVV10's quantum vibrations of the atoms that the zero-point terms cover, with those under 50 cm⁻¹ raised to that. The spread is that of the methods with dispersion. It isn't the whole error, since tunnelling, other paths, anharmonic motion and the other atoms' entropy are left out. None is given where a barrier is too low for the theory, or from a molecule that the method binds by under 3kT. They haven't been checked against measurements, and aren't rates of growth or etching.", "tables": [{"of": "From the surface before the step over the saddle.", "rates": [{"celsius": 25, "log10_per_second": {"r²SCAN+rVV10": -8.2, "HSE06-D3(BJ)": -9.4, "rev-vdW-DF2": -4.6, "RPBE": -2.4, "ωB97M-V on a cluster": -13.4}, "spread_in_decades": 8.8}, {"celsius": 250, "log10_per_second": {"r²SCAN+rVV10": 1.4, "HSE06-D3(BJ)": 0.7, "rev-vdW-DF2": 3.4, "RPBE": 4.6, "ωB97M-V on a cluster": -1.6}, "spread_in_decades": 5.0}, {"celsius": 600, "log10_per_second": {"r²SCAN+rVV10": 6.5, "HSE06-D3(BJ)": 6.1, "rev-vdW-DF2": 7.7, "RPBE": 8.5, "ωB97M-V on a cluster": 4.7}, "spread_in_decades": 3.0}]}, {"of": "Backwards from the path's end over the saddle.", "rates": [{"celsius": 25, "log10_per_second": {"r²SCAN+rVV10": -26.4, "HSE06-D3(BJ)": -27.0, "rev-vdW-DF2": -26.2, "RPBE": null, "ωB97M-V on a cluster": -29.8}, "spread_in_decades": 3.6}, {"celsius": 250, "log10_per_second": {"r²SCAN+rVV10": -10.7, "HSE06-D3(BJ)": -11.0, "rev-vdW-DF2": null, "RPBE": null, "ωB97M-V on a cluster": -12.6}}]}]}, "notes": ["A separate search over sites and conformers found no product of this equation alone that lies more than 0.05 eV below this path's."], "states": {"about": "All of these are r²SCAN+rVV10's, unless a key names another method. An atom's number is its place in the cell, and a bonded neighbour is any atom within about 1.3 times the sum of the covalent radii, which at a saddle can be a mere contact. Energies count from the surface before the step, with any arriving gas far away. An imaginary wavenumber is from DFT's curvature along a direction that the optimiser's model gave, so its size is roughly a lower limit. Stiff vibrations are the harmonic ones above 1300 cm⁻¹, of the atoms around the reacting bonds alone. A slab's gap and edges are those of the whole thin slab at its k-points, surface states and underside included, so they aren't the material's own. Where a molecule has no bound empty level, its LUMO is a state of its box. The dipole is the whole cell's, and is positive where its positive end is on top. Bader's charges are from VASP's smooth valence density, in basins that critic2 found, and in tests lay up to 0.23 e from those of our DFT code (about 6% of Si's, and 10% of H's). ", "in_order": [{"state": "the surface before the step", "is": "a minimum", "energy_eV": 0.0, "lengths_Å": {"C85–H122": 2.19, "Si73–H122": 1.43, "C85–Si83": 1.96, "Si73–Si83": 3.32}, "bonded_neighbours_Å": {"Si73": "H122 1.43, C88 1.85, C89 1.85, C61 1.87", "Si83": "H124 1.77, C95 1.86, C86 1.88, C85 1.96, C71 2.13", "C85": "H123 1.09, H109 1.10, H121 1.10, Si83 1.96", "H122": "Si73 1.43"}, "bader_charges_e": {"Si73": 2.75, "Si83": 2.65, "C85": -0.52, "H122": -0.68}, "gap_eV": {"r²SCAN+rVV10": 2.88, "HSE06-D3(BJ)": 3.47}, "band_edges_from_the_vacuum_eV": {"r²SCAN+rVV10": {"highest_filled": -4.3, "lowest_empty": -1.42}, "HSE06-D3(BJ)": {"highest_filled": -4.69, "lowest_empty": -1.22}}, "dipole_e_Å": 1.01}, {"state": "the path's start", "is": "a minimum", "energy_eV": 0.0, "lengths_Å": {"C85–H122": 2.18, "Si73–H122": 1.43, "C85–Si83": 1.97, "Si73–Si83": 3.32}}, {"state": "the saddle", "is": "a saddle", "energy_eV": 1.43, "lengths_Å": {"C85–H122": 1.48, "Si73–H122": 1.8, "C85–Si83": 2.48, "Si73–Si83": 2.94}, "angles_deg": {"Si73–H122–C85": 156, "Si83–C85–H122": 48}, "imaginary_wavenumber_per_cm": 1311, "bonded_neighbours_Å": {"Si73": "H122 1.80, C89 1.87, C61 1.90, C88 1.91", "Si83": "H124 1.72, H122 1.84, C86 1.87, C95 1.90, C71 1.96", "C85": "H123 1.09, H121 1.10, H109 1.10", "H122": "Si73 1.80, Si83 1.84"}, "bader_charges_e": {"Si73": 2.04, "Si83": 2.6, "C85": -0.28, "H122": -0.22}, "gap_eV": {"r²SCAN+rVV10": 1.83, "HSE06-D3(BJ)": 2.41}, "dipole_e_Å": 0.95}, {"state": "the path's end", "is": "a minimum", "energy_eV": -0.88, "lengths_Å": {"C85–H122": 1.09, "Si73–H122": 3.09, "C85–Si83": 4.04, "Si73–Si83": 2.71}, "bonded_neighbours_Å": {"Si73": "C89 1.87, C61 1.88, C88 1.94, Si83 2.71", "Si83": "C86 1.87, C71 1.88, C95 1.94, Si73 2.71", "C85": "H121 1.09, H123 1.09, H109 1.09, H122 1.09", "H122": "C85 1.09"}, "bader_charges_e": {"Si73": 2.01, "Si83": 2.02, "C85": -0.01, "H122": 0.03}, "gap_eV": {"r²SCAN+rVV10": 2.47, "HSE06-D3(BJ)": 3.03}, "dipole_e_Å": 1.07, "other_bonds_since_the_reactants": "Si83–H124 parted"}, {"state": "the surface after the step", "is": "a minimum", "lengths_Å": {"Si73–Si83": 2.71}, "stiff_vibrations_per_cm": [2147, 2986, 2987, 2999, 3000], "bonded_neighbours_Å": {"Si73": "C89 1.87, C61 1.88, C88 1.94, Si83 2.71", "Si83": "C86 1.87, C71 1.88, C95 1.94, Si73 2.71"}, "bader_charges_e": {"Si73": 2.02, "Si83": 2.02}, "gap_eV": {"r²SCAN+rVV10": 2.48, "HSE06-D3(BJ)": 3.03}, "band_edges_from_the_vacuum_eV": {"r²SCAN+rVV10": {"highest_filled": -3.8, "lowest_empty": -1.32}, "HSE06-D3(BJ)": {"highest_filled": -4.13, "lowest_empty": -1.11}}, "dipole_e_Å": 1.08, "other_bonds_since_the_reactants": "Si83–H124 parted"}, {"state": "the leaving gas", "is": "a molecule of CH₄", "lengths_Å": {"C85–H122": 1.09}, "bonded_neighbours_Å": {"C85": "H109 1.09, H123 1.09, H122 1.09, H121 1.09", "H122": "C85 1.09"}, "bader_charges_e": {"C85": 0.08, "H122": 0.01}, "homo_lumo_gap_eV": {"r²SCAN+rVV10": 9.68, "HSE06-D3(BJ)": 10.15}}]}, "structures": {"about": "Positions in Å of the reacting groups and the atoms that hold them, with the vacuum along +z. The minima and saddles are r²SCAN+rVV10's. The slab is periodic in its plane, so two bonded atoms may be printed a cell apart.", "the path's start": "C61 -0.86 4.61 13.14; C71 -3.53 6.13 13.31; Si73 -0.71 4.64 15.01; Si83 -3.61 6.19 15.44; C85 -3.19 5.54 17.25; C86 -2.64 7.79 15.67; C88 0.05 3.07 15.63; C89 0.06 6.21 15.63; C95 -5.45 6.18 15.68; H109 -2.14 5.60 17.53; H121 -3.55 4.53 17.45; H122 -1.97 4.66 15.67; H123 -3.74 6.22 17.92; H124 -3.50 4.43 15.23", "the saddle": "C61 -0.87 4.62 13.13; C71 -3.53 6.13 13.24; Si73 -0.88 4.74 15.03; Si83 -3.48 6.10 15.20; C85 -2.87 5.34 17.48; C86 -2.63 7.71 15.66; C88 -0.04 3.13 15.64; C89 0.08 6.22 15.63; C95 -5.32 6.14 15.66; H109 -1.96 5.69 17.98; H121 -3.03 4.28 17.70; H122 -2.19 5.22 16.17; H123 -3.71 5.91 17.90; H124 -3.47 4.39 15.40", "the path's end": "C61 -0.88 4.63 13.11; C71 -3.54 6.16 13.11; Si73 -1.01 4.76 14.98; Si83 -3.36 6.12 14.98; C85 -2.45 5.27 18.83; C86 -2.64 7.72 15.63; C88 -0.14 3.15 15.63; C89 0.01 6.19 15.63; C95 -5.19 6.06 15.63; H109 -1.61 5.64 19.41; H121 -2.64 4.23 19.09; H122 -2.23 5.33 17.76; H123 -3.34 5.86 19.04; H124 -3.11 3.85 16.19"}, "notes_on_the_results": {"doubts": ["It ends on a hexagonally stacked bilayer, which is one of this polytype's two sorts of terrace.", "By the path's end, Si83–H124 parted too. The equation doesn't show that, and the energies include it."]}, "run_times": ["search for the lowest product with the learned potential PET-MAD and D3(BJ), 3 runs (122 to 124 atoms): 246 to 449 s each on 16 vCPUs (AMD EPYC).", "relaxations with the learned potential PET-MAD and D3(BJ) (124 atoms): 308 s on 8 vCPUs (AMD EPYC).", "search for the step's paths with the learned potential PET-MAD and D3(BJ) (124 atoms): 3,319 s on 16 vCPUs (AMD EPYC).", "starts for a second search with the learned potential PET-MAD and D3(BJ) (124 atoms): 288 s on 8 vCPUs (AMD EPYC).", "searches for saddles and their ends with a learned potential, and not DFT (124 atoms): 34 s on one shared H100.", "single points on a second search's paths with the learned potential PET-MAD and D3(BJ) (124 atoms): 65 s on 4 vCPUs (Intel Xeon).", "first guesses at the step's saddles with the learned potential PET-MAD and D3(BJ) (124 atoms): 400 s on 16 vCPUs (AMD EPYC).", "relaxations with a learned potential, and not DFT (119 atoms): 12 s on one shared H100.", "checks of the proposed structures with the learned potential PET-MAD and D3(BJ) (124 atoms): 42 s on 8 vCPUs (Intel Xeon).", "single points of a molecule or a capped cluster in HSE06-D3(BJ), ωB97M-V, r²SCAN+rVV10, in a triple-zeta basis, in PySCF, 4 runs (34 to 39 atoms): 277 to 384 s each on 16 vCPUs (AMD EPYC, Intel Xeon).", "single points of a molecule or a capped cluster in HSE06-D3(BJ), ωB97M-V, r²SCAN+rVV10, in a triple-zeta basis, in PySCF (5 atoms): 9 s on 8 vCPUs (AMD EPYC)."]}